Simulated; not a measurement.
{"formula": "Ca2Zr7O16", "space_group": "R-3", "property": "surface energy and band edges", "of": {"face": "(1 1 -2 3)", "termination": "5 O, with 3 O at 0.40 Å beneath it as cut"}, "method": {"name": "r²SCAN on a slab, with HSE06 for the band edges that are marked so", "program": "dft", "known_error": "In our tests on ten faces, ionisation energies were on average 0.4 eV off in HSE06 and 0.8 in r²SCAN, and up to 1.1 and 1.7 too low (MgO), and seven faces' affinities 0.3 and 0.4 eV off on average, and up to 0.9 and 1.2; the surface energy is untested."}, "notes": ["The band edges are the crystal's own, and leave out the face's states in the gap.", "The cut breaks 11.6 Zr–O (2.07 to 2.30 Å) and 3.9 Ca–O (2.49 to 2.56 Å) bonds per nm², for the two new faces together.", "The slab is bare and stoichiometric. A learned potential (PET-OMat) chose its cut and starting positions, from which r²SCAN relaxed it, with its middle held. A reconstruction may have been missed.", "The remaining notes are on the crystal's structure and ground state.", "The gap in r²SCAN is typically 20 to 30% too narrow, by our tests."], "structure": {"cell": {"a": 6.368, "c": 26.512}, "sites": [["Ca", "6c", 0, 0, 0.3331], ["Zr", "3a", 0, 0, 0], ["Zr", "18f", 0.001, 0.3734, 0.8862], ["O", "6c", 0, 0, 0.2386], ["O", "6c", 0, 0, 0.425], ["O", "18f", 0.0086, 0.2903, 0.9599], ["O", "18f", 0.0142, 0.2906, 0.1361]], "relaxed_in": "r²SCAN", "starting_structure": "a guess, made by putting other elements into another crystal's structure, and relaxing or resizing it with learned potentials", "slab": {"atoms": 150, "thickness_A": 18.0, "surface_cell": {"a": 9.57, "b": 11.03, "gamma": 78.9}}}, "values": {"surface_energy_J_per_m2": 0.97, "ionisation_energy_eV": 6.85, "electron_affinity_eV": 2.42, "ionisation_energy_hse06_eV": 7.56, "electron_affinity_hse06_eV": 2.07, "gap_at_face_eV": 4.29, "filled_surface_states_above_valence_top_eV": 0.13, "tensile_surface_stress_averaged_over_directions_N_per_m": 3.0, "outer_atoms_move_out_from_slab_middle_A": {"O": {"least": -0.21, "greatest": 0.16}}}, "ground_state": {"method": "r²SCAN", "program": "dft", "energy_above_hull_meV_per_atom": 0, "magnetic_order": "none"}, "run_times": {"this_property": ["The learned potential PET-OMat, first guess at the structure, which DFT may not use (25 atoms): 8 s on 4 vCPUs (Intel Xeon).", "The learned potential PET-OMat, screening and relaxations of candidate slabs, 4 runs: from 64 s (at most 128 atoms, 1 face) to 7.4 min (at most 128 atoms, 13 faces) on 16 vCPUs, summing to 13 min.", "r²SCAN relaxation in a fixed cell, 8 runs (cell with vacuum): from 15 s (75 atoms, 9 k-points, 2 steps) to 84 s (150 atoms, 4 k-points, 6 steps) on 16 vCPUs (AMD EPYC), summing to 6.3 min.", "r²SCAN single point, 12 runs: from 11 s (50 atoms, 16 k-points, cell with vacuum) to 72 s (150 atoms, 6 k-points, cell with vacuum) on 16 vCPUs (AMD EPYC), summing to 6.4 min.", "r²SCAN single point, 3 runs: from 19 s (50 atoms, 4 k-points, cell with vacuum) to 28 s (25 atoms, 60 k-points) on 4 vCPUs (AMD EPYC), summing to 70 s.", "r²SCAN single point with band energies, 4 runs (cell with vacuum): from 28 s (75 atoms, 16 k-points, bands at 8 k-points) to 2.6 min (150 atoms, 6 k-points, bands at 14 k-points) on 16 vCPUs (AMD EPYC), summing to 6.4 min.", "r²SCAN single point with band energies (25 atoms, 25 k-points, bands at 1 k-point): 11 s on 4 vCPUs (AMD EPYC).", "HSE06 single point with band energies (25 atoms, 25 k-points, bands at 2 k-points): 26 s on 16 vCPUs (AMD EPYC).", "HSE06 single point, 4 runs (4 k-points, cell with vacuum): from 31 s (50 atoms) to 3.1 min (100 atoms) on 16 vCPUs (AMD EPYC), summing to 6.7 min.", "Together these used 10 vCPU-hours.", "These runs were for 4 cuts of its faces together."]}}